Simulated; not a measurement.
{"formula": "LaAgO2", "space_group": "R-3m", "property": "electric field gradients and quadrupole couplings", "method": {"name": "r²SCAN", "program": "dft", "known_error": "In our tests on 74 crystals, 83 quadrupole couplings of various elements lay typically 10% from the measured ones, and within 25% four times in five, though small ones can be far off."}, "notes": ["The gradients are for atoms at rest. Vzz is the tensor's principal value of largest size. A coupling is the size of eQVzz/h, for the isotope's tabulated quadrupole moment Q (Stone, IAEA, INDC(NDS)-0833, 2021).", "The remaining notes are on the crystal's structure and ground state.", "r²SCAN puts Cu's and Ag's filled d levels too high, so such a compound's gap is typically 0.8 to 1.5 eV too narrow, and can close."], "values": {"sites": {"Ag": {"Vzz_1e21_V_per_m2": -22.0, "asymmetry": 0.0}, "La": {"Vzz_1e21_V_per_m2": 24.8, "asymmetry": 0.0, "Vzz_axis": "along c", "isotope": "139La", "quadrupole_coupling_size_MHz": 123, "highest_NQR_line_MHz": 26.4}, "O": {"Vzz_1e21_V_per_m2": 7.12, "asymmetry": 0.0, "isotope": "17O", "quadrupole_coupling_size_MHz": 4.41, "highest_NQR_line_MHz": 1.32}}}, "structure": {"cell": {"a": 3.82, "c": 18.46}, "sites": [["Ag", "3a", 0, 0, 0], ["La", "3b", 0, 0, 0.5], ["O", "6c", 0, 0, 0.1105]], "relaxed_in": "r²SCAN", "starting_structure": "a calculated one from the Materials Project"}, "ground_state": {"method": "r²SCAN", "program": "dft", "energy_above_hull_meV_per_atom": 23, "magnetic_order": "none"}, "run_times": {"this_property": ["r²SCAN single point with electric field gradients (4 atoms, 500 k-points): 5 s on 4 vCPUs (AMD EPYC)."]}}